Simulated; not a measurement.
{"series": "Ga in elemental metals, on the host's site", "what_changes": "the host", "about": "These values are gathered from the members' own records, and the series may have further members that aren't given here. A pair of members is compared in the methods that have both. The methods disagree on it if two put it in opposite orders, each by more than any stated margin, and it's otherwise too close to tell if one is within that margin. Signs are counted likewise. A percentage is null where the mean size is within the margin. Agreement between methods doesn't show that they're right.", "quantities": [{"quantity": "the solution energy from the guest's element, with the replaced atom going to its own pure element, in eV", "methods_and_checks": [{"for": ["Al", "Zr", "Hf", "Ta", "β-W", "Re", "Os"], "about": "Calculated in the DFT code at 0 K, at r²SCAN's structures, which began from a learned potential's search. The other methods are single points. These solution energies haven't been checked against measurements."}, {"for": ["V", "fcc Co", "Pd", "Pt"], "about": "The other methods are single points. These solution energies haven't been checked against measurements."}], "members": [{"member": "Al", "r²SCAN": 0.21, "PBEsol": 0.07, "RPBE": 0.15, "optB86b-vdW": 0.13}, {"member": "V"}, {"member": "fcc Co"}, {"member": "Zr", "r²SCAN": -0.9, "PBEsol": -0.98, "RPBE": -0.8, "optB86b-vdW": -0.92}, {"member": "Pd"}, {"member": "Hf", "r²SCAN": -0.61, "PBEsol": -0.66, "RPBE": -0.5, "optB86b-vdW": -0.59}, {"member": "Ta", "r²SCAN": -0.39, "PBEsol": -0.19, "RPBE": -0.19, "optB86b-vdW": -0.13}, {"member": "β-W", "r²SCAN": 0.56, "PBEsol": 0.49, "RPBE": 0.68, "optB86b-vdW": 0.6}, {"member": "Re", "r²SCAN": 0.25, "PBEsol": 0.37, "RPBE": 0.43, "optB86b-vdW": 0.45}, {"member": "Os", "r²SCAN": 0.82, "PBEsol": 0.85, "RPBE": 0.87, "optB86b-vdW": 0.87}, {"member": "Pt"}]}, {"quantity": "the migration barrier of the guest and a vacancy as a pair, along the easiest direction, in eV", "methods_and_checks": [{"for": ["Al", "Zr", "Hf", "Ta", "β-W", "Re", "Os"], "about": "Calculated in the DFT code at 0 K, at r²SCAN's structures, which began from a learned potential's search. The other methods are single points. In metals, solutes' activation energies by vacancies were on average 6% off the measured ones, and their differences 74%. That misses our mark for the differences."}, {"for": ["V", "fcc Co", "Pd", "Pt"], "about": "The other methods are single points. In metals, solutes' activation energies by vacancies were on average 6% off the measured ones, and their differences 74%. That misses our mark for the differences."}], "members": [{"member": "Al", "r²SCAN": 0.78, "PBEsol": 0.64, "RPBE": 0.61, "optB86b-vdW": 0.57}, {"member": "V"}, {"member": "fcc Co"}, {"member": "Zr", "r²SCAN": 0.95, "PBEsol": 0.96, "RPBE": 0.81, "optB86b-vdW": 0.89}, {"member": "Pd"}, {"member": "Hf", "r²SCAN": 0.9, "PBEsol": 0.81, "RPBE": 0.82, "optB86b-vdW": 0.8}, {"member": "Ta", "r²SCAN": 0.95, "PBEsol": 0.89, "RPBE": 0.86, "optB86b-vdW": 0.88}, {"member": "β-W", "r²SCAN": 3.07, "PBEsol": 2.86, "RPBE": 2.81, "optB86b-vdW": 2.78}, {"member": "Re", "r²SCAN": 1.8, "PBEsol": 1.84, "RPBE": 1.72, "optB86b-vdW": 1.77}, {"member": "Os", "r²SCAN": 3.08, "PBEsol": 3.11, "RPBE": 2.9, "optB86b-vdW": 2.95}, {"member": "Pt"}]}, {"quantity": "the activation energy with equilibrium vacancies, in eV", "methods_and_checks": [{"for": ["Al", "Zr", "Hf", "Ta", "β-W", "Re", "Os"], "about": "Calculated in the DFT code at 0 K, at r²SCAN's structures, which began from a learned potential's search. The other methods are single points. In metals, solutes' activation energies by vacancies were on average 6% off the measured ones, and their differences 74%. That misses our mark for the differences."}, {"for": ["V", "fcc Co", "Pd", "Pt"], "about": "The other methods are single points. In metals, solutes' activation energies by vacancies were on average 6% off the measured ones, and their differences 74%. That misses our mark for the differences."}], "members": [{"member": "Al", "r²SCAN": 1.42, "PBEsol": 1.26, "RPBE": 1.08, "optB86b-vdW": 1.02}, {"member": "V"}, {"member": "fcc Co"}, {"member": "Zr", "r²SCAN": 3.19, "PBEsol": 3.1, "RPBE": 2.83, "optB86b-vdW": 3.02}, {"member": "Pd"}, {"member": "Hf", "r²SCAN": 3.36, "PBEsol": 3.14, "RPBE": 3.02, "optB86b-vdW": 3.09}, {"member": "Ta", "r²SCAN": 3.67, "PBEsol": 3.72, "RPBE": 3.4, "optB86b-vdW": 3.64}, {"member": "β-W", "r²SCAN": 6.53, "PBEsol": 6.35, "RPBE": 5.99, "optB86b-vdW": 6.12}, {"member": "Re", "r²SCAN": 4.79, "PBEsol": 5.02, "RPBE": 4.56, "optB86b-vdW": 4.82}, {"member": "Os", "r²SCAN": 5.79, "PBEsol": 6.03, "RPBE": 5.45, "optB86b-vdW": 5.73}, {"member": "Pt"}]}, {"quantity": "the binding energy of the lowest pair of the guest and a vacancy, positive where they attract, in eV", "methods_and_checks": [{"for": ["Al", "Zr", "Hf", "Ta", "β-W", "Re", "Os"], "about": "Calculated in the DFT code at 0 K, at r²SCAN's structures, which began from a learned potential's search. The other methods are single points. In metals, solutes' activation energies by vacancies were on average 6% off the measured ones, and their differences 74%. That misses our mark for the differences."}, {"for": ["V", "fcc Co", "Pd", "Pt"], "about": "The other methods are single points. In metals, solutes' activation energies by vacancies were on average 6% off the measured ones, and their differences 74%. That misses our mark for the differences."}], "members": [{"member": "Al", "r²SCAN": 0.1, "PBEsol": 0.07, "RPBE": 0.08, "optB86b-vdW": 0.07}, {"member": "V"}, {"member": "fcc Co"}, {"member": "Zr", "r²SCAN": 0.05, "PBEsol": 0.03, "RPBE": 0.03, "optB86b-vdW": 0.04}, {"member": "Pd"}, {"member": "Hf", "r²SCAN": 0.06, "PBEsol": 0.03, "RPBE": 0.05, "optB86b-vdW": 0.04}, {"member": "Ta", "r²SCAN": 0.45, "PBEsol": 0.44, "RPBE": 0.41, "optB86b-vdW": 0.42}, {"member": "β-W", "r²SCAN": 0.3, "PBEsol": 0.27, "RPBE": 0.29, "optB86b-vdW": 0.27}, {"member": "Re", "r²SCAN": 0.27, "PBEsol": 0.31, "RPBE": 0.28, "optB86b-vdW": 0.29}, {"member": "Os", "r²SCAN": 0.56, "PBEsol": 0.56, "RPBE": 0.53, "optB86b-vdW": 0.53}, {"member": "Pt"}]}]}